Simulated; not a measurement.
{"formula": "Hf2Pt", "space_group": "Fd-3m", "property": "electric field gradients and quadrupole couplings", "method": {"name": "r²SCAN", "program": "our DFT code", "known_error": "In our tests on 74 crystals, 83 quadrupole couplings of various elements lay typically 10% from the measured ones, and within 25% four times in five, though small ones can be far off."}, "notes": ["The gradients are for atoms at rest. Vzz is the tensor's principal value of largest size. A coupling is the size of eQVzz/h, for the isotope's tabulated quadrupole moment Q (Stone, IAEA, INDC(NDS)-0833, 2021). A site's number counts its element's sites in the structure's order.", "Spin–orbit coupling is left out, which can move the gradients at and beside Hf and Pt. In our tests it moved some heavy elements' by next to nothing, and Bi's in Bi₂Se₃ by over half.", "The remaining notes are on the crystal's structure and ground state.", "The ground state's band edges weren't searched for again with spin–orbit coupling, so its gap with that may be too wide. The ground state's two gaps alone don't show whether spin–orbit coupling has inverted the bands.", "In an intermetallic compound, boride, carbide or silicide of a transition metal, the gap in r²SCAN can be too wide as well as too narrow."], "caution": "The crystal's structure or ground state is in some doubt; see the notes after the results.", "structure": {"origin_choice": 2, "cell": {"a": 12.448}, "sites": [["Hf", "16c", 0, 0, 0], ["Hf", "48f", 0.4385, 0.125, 0.125], ["Pt", "32e", 0.2232, 0.2232, 0.2232]], "relaxed_in": "r²SCAN", "starting_structure": "a calculated one from the Materials Cloud three-dimensional crystals database, as copied in the data set Massive Atomic Diversity"}, "values": {"sites": {"Hf1": {"Vzz_1e21_V_per_m2": -7.52, "asymmetry": 0.0, "Vzz_axis": "along ⟨111⟩", "isotope": "177Hf", "quadrupole_coupling_size_MHz": 613, "highest_NQR_line_MHz": 131}, "Hf2": {"Vzz_1e21_V_per_m2": -29.0, "asymmetry": 0.16, "Vzz_axis": "along ⟨110⟩ (towards a neighbouring Pt)", "isotope": "177Hf", "quadrupole_coupling_size_MHz": 2363, "highest_NQR_line_MHz": 505}, "Pt": {"Vzz_1e21_V_per_m2": null}}}, "ground_state": {"method": "r²SCAN", "program": "our DFT code", "energy_above_hull_meV_per_atom": 0, "magnetic_order": "none"}, "notes_on_the_results": {"notes": ["In 10²¹ V/m², Vzz comes out as +33.4 (asymmetry 0.00) at Pt. That isn't given as a value, since this run lacks the harder PAW data that we use for that element.", "The remaining notes are on the crystal's structure and ground state.", "Only estimates put some other structures of this formula higher, so one may still be lower. They rest partly on a stored DFT result in ABINIT's r²SCAN, shifted by a fit to the scale of our DFT code's r²SCAN, and partly on a structure that a learned potential relaxed, and DFT didn't."]}, "run_times": {"this_property": ["Our DFT code, r²SCAN single point with electric field gradients, 2 runs (24 atoms): 22 s (6×6×6 k-mesh) and 30 s (432 k-points) on 16 vCPUs (AMD EPYC)."]}}